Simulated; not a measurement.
{"formula": "Ba3CaS4", "space_group": "Cmmm", "property": "lattice thermal conductivity", "of": {"temperature_K": 300}, "method": {"name": "the phonons' Boltzmann equation with three-phonon, four-phonon and isotope scattering, and wave-like tunnelling between branches, on forces from r²SCAN+rVV10", "program": "The DFT code, phono3py 4.13 and FourPhonon 1.3, with our own scripts for the force constants", "known_error": "In our test of r²SCAN near 300 K on 44 crystals that are bonded in three dimensions, it lay typically 13% above single crystals' measured values and 50% above polycrystals', and one in ten was off by a factor of 2."}, "notes": ["Ba and Ca are ordered here on sites with like surroundings, over which a real sample may mix them at random. The conductivity is the ordered model's. Scattering by disorder is left out, so the disordered alloy's may be several times lower, above all where it mixes unlike masses.", "The conductivity is a mean over directions, for the perfect lattice as it is at 0 K, whether or not that survives to this temperature.", "The force constants were fitted to the forces in 140 randomly displaced supercells, with Born charges found by perturbation theory with r²SCAN.", "The strongest bonds set the cubic forces' share, which says little of a loosely held atom.", "The carriers' medians are weighted by the heat that each mode carries, and that of the free path needn't be the product of the other two. These medians follow whichever modes still carry the heat, so more scattering can raise them.", "Branches are counted from the lowest at each wavevector.", "The phonons' mesh has 1,530 wavevectors, and a listed mode's share of the heat is that of all its equivalent wavevectors together. The modes nearest Γ also stand for the longer waves that the mesh misses, so their shares, and those of the lowest frequencies, depend on the mesh.", "Tunnelling between branches is in the conductivity, and is left out of the shares of the heat and of the medians.", "An element's sites are numbered in the order in which the structure lists them.", "Wavevectors q are in the reciprocal axes of the conventional cell. After ≡ comes the shortest equivalent one.", "The remaining notes are on the crystal's structure and ground state.", "The gap in r²SCAN+rVV10 is typically 20 to 30% too narrow, by our tests."], "values": {"conductivity_W_per_m_K": 3.9, "conductivity_by_axis_W_per_m_K": {"a": 4.0, "b": 3.5, "c": 4.2}, "isotopically_pure_conductivity_W_per_m_K": 3.9, "conductivity_in_100_nm_grains_W_per_m_K": 2.2, "conductivity_by_axis_within_one_100_nm_grain_W_per_m_K": {"a": 2.3, "b": 1.9, "c": 2.4}, "frequency_below_which_heat_is_carried_in_100_nm_grains_cm-1": {"50%": 55, "90%": 112}, "percent_of_heat_by_the_lowest_three_branches_in_100_nm_grains": 65, "lattice_thermal_diffusivity_mm2_per_s": 3.0, "isochoric_heat_capacity_MJ_per_m3_K": 1.31, "heat_carriers": {"median_free_path_nm": 74, "median_speed_km_per_s": 2.2, "median_lifetime_ps": 25, "percent_of_heat_capacity_that_carries_half_the_heat": 0.74}, "frequency_below_which_heat_is_carried_cm-1": {"50%": 37, "90%": 96}, "percent_of_heat_by_frequency_cm-1": {"0 to 20": 25, "20 to 40": 31, "40 to 60": 19, "60 to 80": 8, "80 to 100": 8, "100 to 120": 4, "over 120": 5}, "percent_of_heat_by_branch": {"1": 45, "2": 20, "3": 14, "4": 2, "5": 2, "6": 2, "7 to 24": 14}, "modes_that_carry_the_most_heat": [{"branch": 1, "at": "q = (0, 0, 1/17)", "equivalent_wavevectors": 2, "frequency_cm-1": 10, "speed_km_per_s": 2.2, "lifetime_ps": 690, "percent_of_heat": 3.5}, {"branch": 1, "at": "q = (1/9, 1/5, 1/17)", "equivalent_wavevectors": 8, "frequency_cm-1": 18, "speed_km_per_s": 2.2, "lifetime_ps": 190, "percent_of_heat": 3.1}, {"branch": 2, "at": "q = (1/9, 0, 1/17)", "equivalent_wavevectors": 4, "frequency_cm-1": 14, "speed_km_per_s": 2.2, "lifetime_ps": 360, "percent_of_heat": 3.0}, {"branch": 1, "at": "q = (0, 1/5, 0)", "equivalent_wavevectors": 2, "frequency_cm-1": 12, "speed_km_per_s": 2.2, "lifetime_ps": 460, "percent_of_heat": 3.0}, {"branch": 2, "at": "q = (0, 1/5, 0)", "equivalent_wavevectors": 2, "frequency_cm-1": 12, "speed_km_per_s": 2.2, "lifetime_ps": 450, "percent_of_heat": 2.9}, {"branch": 1, "at": "q = (1/9, 0, 1/17)", "equivalent_wavevectors": 4, "frequency_cm-1": 14, "speed_km_per_s": 2.2, "lifetime_ps": 340, "percent_of_heat": 2.8}, {"branch": 1, "at": "q = (1/9, 0, 0)", "equivalent_wavevectors": 2, "frequency_cm-1": 10, "speed_km_per_s": 2.3, "lifetime_ps": 540, "percent_of_heat": 2.7}, {"branch": 1, "at": "q = (1/9, 2/5, 1/17)", "equivalent_wavevectors": 8, "frequency_cm-1": 27, "speed_km_per_s": 2.1, "lifetime_ps": 110, "percent_of_heat": 1.4}], "heat_capacity_weighted_anharmonic_linewidth_percent_of_frequency": 3.2, "cubic_forces_at_classical_thermal_displacements_percent_of_harmonic": 19, "four_phonon_percent_of_heat_carrying_phonons_scattering": 8, "tunnelling_percent_of_conductivity": 3}, "structure": {"cell": {"a": 8.818, "b": 12.45, "c": 4.403}, "sites": [["Ba", "2a", 0, 0, 0], ["Ba", "4f", 0.25, 0.25, 0.5], ["Ca", "2b", 0.5, 0, 0], ["S", "4h", 0.2669, 0, 0.5], ["S", "4i", 0, 0.2598, 0]], "relaxed_in": "r²SCAN+rVV10", "starting_structure": "a calculated one from the Alexandria database"}, "ground_state": {"method": "r²SCAN+rVV10", "program": "dft", "energy_above_hull_meV_per_atom": 56, "magnetic_order": "none"}, "notes_on_the_results": {"notes": ["The conductivity would be 10% higher without four-phonon scattering, and unchanged in the relaxation-time approximation.", "Our own correction for the longest sound waves, which phono3py's mesh samples poorly, gives 11% of the conductivity.", "The grains' walls are taken to scatter every phonon. The conductivity in grains includes 0.13 W/(m K) of tunnelling, which was calculated again with the walls' scattering added to the modes' widths. The values by axis within one grain include tunnelling.", "Tunnelling isn't calculated again for the mean values without four-phonon scattering and with one isotope of each element, but is held at 0.13 W/(m K).", "By the fitted force constants, the lowest optical mode at Γ is 65 cm⁻¹, moving the atoms mostly along c, with 87% of its kinetic energy on Ba (57% on Ba1 and 30% on Ba2) and 12% on S; and the lowest mode of the waves that double the cell, at the zone-boundary point q = (1, 0, 0) ≡ (0, 1, 0), is 47 cm⁻¹, moving the atoms mostly along a, with 85% of its kinetic energy on Ba (85% on Ba2) and 15% on S (15% on S2). A mode can be low because its atoms are heavy, so these shares needn't show which atom is held most loosely.", "A separate calculation of its harmonic spectrum, by frozen waves, found no imaginary mode at its own wavevectors."]}, "run_times": {"this_property": ["Drawing of randomly displaced supercells: 1 s on 4 vCPUs (AMD EPYC).", "r²SCAN+rVV10 single point, 124 runs: from 5 s (40 atoms, 2×2×2 k-mesh) to 25 s (24 atoms, 3×3×3 k-mesh) on 16 vCPUs, summing to 23 min.", "r²SCAN+rVV10 single point, 20 runs (24 atoms): from 16 s to 23 s (both of those: 2×2×2 k-mesh) on 4 vCPUs (Intel Xeon), summing to 6.8 min.", "r²SCAN DFPT permittivity and Born charges with their ground state (8 atoms, 54 k-points, further k-points of its own for the field's response): 15 s on 16 vCPUs (Intel Xeon).", "phono3py and FourPhonon, phonon Boltzmann transport with three-phonon scattering and randomly sampled four-phonon processes, after a fit of force constants to given forces (8 atoms, 1,530 three-phonon q-points): 3.0 min on 16 vCPUs (Intel Xeon).", "Together these used 7.3 vCPU-hours."]}}